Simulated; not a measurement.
{"formula": "LaAgIn2", "space_group": "I4/mmm", "property": "plasma frequency and Fermi velocity", "method": {"name": "r²SCAN", "program": "The DFT code and BoltzTraP2 26.3.1", "known_error": "In our tests on 28 metals, its plasma frequencies missed the measured ones by 13% in the median and were mostly too high, most of all in the magnets Fe and FeSn, at 1.7 and 2.6 times the measured."}, "notes": ["BoltzTraP2 interpolated the bands from 638 irreducible k-points. The sums over the Fermi surface are at 300 K, without spin–orbit coupling. The plasma frequency is Drude's, unscreened. All electrons are taken to have one mean free path λ, which isn't calculated. Correlations that make electrons heavier are left out."], "structure": {"cell": {"a": 4.873, "c": 17.19}, "sites": [["La", "4e", 0, 0, 0.1333], ["Ag", "4d", 0, 0.5, 0.25], ["In", "4c", 0, 0.5, 0], ["In", "4e", 0, 0, 0.3545]], "relaxed_in": "r²SCAN", "starting_structure": "a guess, made by putting other elements into a known structure and scaling its cell"}, "values": {"plasma_frequency_eV": 4.08, "rms_fermi_velocity_1e5_m_per_s": 6.43, "resistivity_times_mean_free_path_1e-16_ohm_m2": 20.1, "lowest_plasma_frequency_eV": 3.26, "highest_plasma_frequency_eV": 4.44, "resistivity_times_mean_free_path_along_best_axis_1e-16_ohm_m2": 17.4, "resistivity_times_mean_free_path_along_worst_axis_1e-16_ohm_m2": 29.6}, "ground_state": {"method": "r²SCAN", "program": "dft", "energy_above_hull_meV_per_atom": 38, "magnetic_order": "none"}, "notes_on_the_results": {"notes": ["The plasma frequency is 4.44 eV in the ab plane and 3.26 along c, with a root mean square of 4.08. On their own k-mesh, these sums have 0.39 states per eV and atom at the Fermi level.", "The resistivity times λ is 17.4 × 10⁻¹⁶ Ω m² in the ab plane and 29.6 along c, with a harmonic mean of 20.1.", "The remaining notes are on the crystal's structure and ground state.", "Another structure of this formula, one from Alexandria in space group Cmcm, lies 33 meV per atom below the crystal."]}, "run_times": {"this_property": ["r²SCAN single point with band energies, 2 runs (8 atoms, 243 k-points): 19 s (bands at 46 k-points) and 24 s (bands at 108 k-points) on 4 vCPUs (Intel Xeon).", "r²SCAN single point with band energies, 5 runs (8 atoms, 243 k-points): from 17 s (bands at 264 k-points) to 29 s (bands at 320 k-points) on 16 vCPUs (Intel Xeon), summing to 2.0 min.", "BoltzTraP2, band interpolation and Boltzmann transport, 4 runs (8 atoms, 5 bands): from 4 s (46 irreducible k-points) to 6 s (638 irreducible k-points) on 4 vCPUs (Intel Xeon), summing to 20 s.", "Together these used 36 vCPU-minutes."]}}